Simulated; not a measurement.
{"formula": "DyNiBi", "space_group": "F-43m", "property": "orbital make-up of the electronic states", "method": {"name": "r²SCAN, with Löwdin's projections of the states", "program": "our DFT code", "known_error": "In our tests on 61 crystals, our DFT code and VASP agreed within 0.05 eV on a centre and 1 point on a share nine times in ten, but another choice of orbitals often changes a share by 10 to 60% of itself, and typically moves a centre by 0.1 eV, or by 0.3 for an early metal's d and 0.7 for a metal's p."}, "notes": ["Our DFT code projects the states on free atoms' orbitals, made orthogonal by Löwdin's method, and our own script averages over energy, so counts and shares are approximate.", "A shell's centre is the mean energy of the middle 80% of its filled states, over all its element's atoms, and its marks are the means around their 10% and 90% points. Its count includes its share of the bonds, so a formally empty shell has one too.", "Energies are from the valence-band top, and states are counted down to −12 eV, or −17 for Dy 5d, Bi 6s and Bi 6p. A shell may have gaps between its marks, so its centre is a mean and needn't be a level. Weight in a distant band can pull a mark far out, and the centre too.", "The shares of the highest filled and the lowest empty state are means over any states that are degenerate with them. Those within 0.3 eV can differ, since a flatter band nearby can outweigh that state.", "The rest of the states lies in shells that aren't named, such as most elements' outer s, or in no orbital, as between the atoms. Most metals' empty p shells aren't projected on, so their neighbours' counts and shares take in part of that weight.", "The d shell of Dy is wide enough to take in part of the neighbours' states, so its weight in the filled states can be too high.", "These states are calculated without spin–orbit coupling, which would split Bi 6p, and could mix or swap the make-up of the band edges.", "The remaining notes are on the crystal's structure and ground state.", "Dy is calculated as trivalent, with its 4f electrons held in the core, so their moment and levels are left out. Its PAW file is pslibrary's, regenerated with an added f projector that was set by agreement with VASP.", "The ground state's band edges weren't searched for again with spin–orbit coupling, so its gap with that may be too wide. The ground state's two gaps alone don't show whether spin–orbit coupling has inverted the bands.", "Without spin–orbit coupling, the gap in r²SCAN of a compound of Pb, Bi or Po can be far wider than the real one, as it is in PbTe and Bi₂Te₃.", "The ground state's values with spin–orbit coupling are our DFT code's without it, plus the changes that VASP finds in r²SCAN, since our DFT code can't add it with our PAW files that hold 4f electrons in the core."], "values": {"filled_shells": {"Dy 5d": {"electrons_per_atom": 2.3, "centre_eV": -2.55, "lower_mark_eV": null, "upper_mark_eV": -0.8}, "Ni 3d": {"electrons_per_atom": 9.0, "centre_eV": -1.79, "lower_mark_eV": -2.9, "upper_mark_eV": -1.1}, "Bi 6s": {"electrons_per_atom": 1.6, "centre_eV": -11.51, "lower_mark_eV": -11.9, "upper_mark_eV": -9.8}, "Bi 6p": {"electrons_per_atom": 3.7, "centre_eV": -3.25, "lower_mark_eV": -5.0, "upper_mark_eV": -1.1}}, "shares_within_0.3_eV_of_the_valence_band_top_percent": {"Dy 5d": 61, "Bi 6p": 21, "Ni 3d": 11, "the rest": 6}, "shares_within_0.3_eV_of_the_conduction_band_bottom_percent": {"Dy 5d": 44, "Ni 3d": 37, "Bi 6p": 13, "the rest": 6}, "shares_of_the_highest_filled_state_percent": {"Dy 5d": 73, "Bi 6p": 16, "Ni 3d": 3, "the rest": 7}, "shares_of_the_lowest_empty_state_percent": {"Ni 3d": 43, "Dy 5d": 41, "Bi 6p": 12, "the rest": 3}}, "structure": {"cell": {"a": 6.428}, "sites": [["Dy", "4a", 0, 0, 0], ["Ni", "4c", 0.25, 0.25, 0.25], ["Bi", "4b", 0.5, 0.5, 0.5]], "relaxed_in": "r²SCAN", "starting_structure": "a calculated one from the Materials Project"}, "ground_state": {"method": "r²SCAN", "program": "our DFT code", "energy_above_hull_meV_per_atom": 0, "magnetic_order_without_4f_moments": "none"}, "notes_on_the_results": {"notes": ["Part of Dy 5d lies far down, among the s bands, which pull its lower mark down to −7.6 eV, so that isn't given as a value."]}, "run_times": {"this_property": ["Our DFT code, r²SCAN single point with density of states (3 atoms, 8×8×8 k-mesh, 15×15×15 k-mesh for the density of states): 13 s on 4 vCPUs (AMD EPYC)."]}}